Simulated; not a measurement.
{"formula": "K3Ag2Br7", "space_group": "I4/mmm", "property": "plasma frequency and Fermi velocity", "method": {"name": "r²SCAN+rVV10", "program": "The DFT code and BoltzTraP2 26.3.1", "known_error": "In our tests on 28 metals, its plasma frequencies missed the measured ones by 13% in the median and were mostly too high, most of all in the magnets Fe and FeSn, at 1.7 and 2.6 times the measured."}, "notes": ["BoltzTraP2 interpolated the bands from 157 irreducible k-points. The sums over the Fermi surface are at 300 K, without spin–orbit coupling. The plasma frequency is Drude's, unscreened. All electrons are taken to have one mean free path λ, which isn't calculated. Correlations that make electrons heavier are left out."], "caution": "The crystal's structure or ground state is in some doubt; see the notes after the results.", "values": {"plasma_frequency_eV": 2.42, "rms_fermi_velocity_1e5_m_per_s": 6.35, "resistivity_times_mean_free_path_1e-16_ohm_m2": 53.6, "lowest_plasma_frequency_eV": 0.31, "highest_plasma_frequency_eV": 2.96, "resistivity_times_mean_free_path_along_best_axis_1e-16_ohm_m2": 35.9, "resistivity_times_mean_free_path_along_worst_axis_1e-16_ohm_m2": null}, "structure": {"cell": {"a": 5.313, "c": 26.458}, "sites": [["K", "2a", 0, 0, 0], ["K", "4e", 0, 0, 0.1778], ["Ag", "4e", 0, 0, 0.3999], ["Br", "2b", 0, 0, 0.5], ["Br", "4e", 0, 0, 0.2995], ["Br", "8g", 0, 0.5, 0.0942]], "relaxed_in": "r²SCAN+rVV10", "starting_structure": "a calculated one from the Alexandria database"}, "ground_state": {"method": "r²SCAN+rVV10", "program": "dft", "energy_above_hull_meV_per_atom": 19, "magnetic_order": "none"}, "notes_on_the_results": {"notes": ["The plasma frequency is 2.96 eV in the ab plane and 0.31 along c, with a root mean square of 2.42. On their own k-mesh, these sums have 0.17 states per eV and atom at the Fermi level.", "The resistivity times λ is 35.9 × 10⁻¹⁶ Ω m² in the ab plane and 2800 along c, with a harmonic mean of 53.6. A product of over 999 isn't given as a value, since it is only rough, and the k-mesh's noise can make it far too low.", "The remaining notes are on the crystal's structure and ground state.", "By the formula's charges, there are holes on its Ag or its anions, which r²SCAN+rVV10 may spread too far. So the real crystal may have moments or a gap, as most other salts with such holes do in our calculations."]}, "run_times": {"this_property": ["r²SCAN+rVV10 single point with band energies, 5 runs (12 atoms, 128 k-points): from 13 s (bands at 30 k-points) to 53 s (bands at 320 k-points) on 16 vCPUs (Intel Xeon), summing to 2.2 min.", "BoltzTraP2, band interpolation and Boltzmann transport, 3 runs (12 atoms, 3 bands): from 3 s (30 irreducible k-points) to 3 s (157 irreducible k-points) on 4 vCPUs (Intel Xeon), summing to 9 s.", "Together these used 36 vCPU-minutes."]}}